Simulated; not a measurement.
{"molecule": "P(OH)3", "what": "The cross section and rate for the ionisation of trihydroxyphosphine by electrons, with its polarisability, in the gas", "formula": "H3O3P", "ligands": {"OH": "hydroxo"}, "about": "Each species is calculated as one molecule in vacuum, in its lowest form found. Molecules are chosen to fill series, and some have never been made.", "series": ["The ions of M(OH)3, in the gas", "The ions of PX3, in the gas", "The ions of PH₃₋ₙ(OH)ₙ, in the gas", "The ions of P(OH)ₙ, in the gas"], "method": {"structure": "The lowest form found of the neutral, a singlet, from starts that the learned potential OrbMol-v2 proposed. It was relaxed in ωB97X-D3(BJ), in PySCF.", "cross_section": "The binary-encounter-Bethe (BEB) model of Kim and Rudd (Phys. Rev. A 50, 3954), a formula with no fitted constant, on the binding and kinetic energies of Hartree–Fock orbitals from PySCF 2.15.1. Those are in def2-TZVP. The level with the largest share (95%) of the orbital that ωB97X-D3(BJ)'s ion lacks is moved to ωB97M-V's vertical ionisation energy, as is any that lies above that, and the others keep Hartree–Fock's energies, which are often too deep. The rates depend strongly on those levels, so they're rougher than the peak. It's the total over all the ions that a collision gives, but leaves out excitation followed by autoionisation. Orbitals of like energies are listed together. Atoms beyond Ne have that basis uncontracted, and SBKJC core potentials, after Huo and Kim (Chem. Phys. Lett. 319, 576). Ionisation from those cores is left out.", "on_G₀W₀'s_levels": "The same sum, on ωB97X-D3(BJ)'s orbitals in that basis, with their binding energies from PySCF's G₀W₀ (density-fitted, by analytic continuation), and with no level moved. Each estimates a band of the photoelectron spectrum, without spin–orbit coupling, though beyond about 20 eV a real band often breaks up into satellites. Levels that DFT puts deeper than 40 eV only keep DFT's energies, and are marked so. A level's make-up is Löwdin's, in the free atoms' orbitals.", "dipole_and_polarisability": "ωB97M-V without its VV10 term, in PySCF, with all electrons in x2c-TZVPPall and diffuse functions. The polarisability is the electronic part alone, from the dipole in small static fields."}, "checks_against_measurements": ["On 13 measured peak cross sections of main-group molecules (etchants, CO2 and halides of Si, Ga, Ge and Sn), BEB on Hartree–Fock's levels is off by a mean of 1.54 Å² (20.6%), and it misses the limits that were set beforehand (20% in values, 50% in their differences, and 85% of those with the right sign). Its mean signed error is -9.8%, and its largest is 3.71 Å². Its differences between related molecules are 38% off, and 10 of the 11 that are clearly not zero have the right sign. On those 13, BEB on G₀W₀'s levels is off by 22.7%, and misses the limits too. On 7 more (alcohols, oxides of nitrogen and C2H2), which are too few to judge, the two are off by 12.5% and 20.6%, or 16.1% and 19.5% with a rough value for SiMe4.", "The rates, and the cross sections away from the peak, aren't checked.", "On 240 measured photoelectron bands up to 20 eV, of 50 small closed-shell molecules with no metal (matched in order), G₀W₀ is off by a mean of 0.24 eV (1.6%) and at most 1.0 eV, which passes the limit of 3% that was set beforehand. On 58 measured first bands of closed shells, many with heavy atoms, G₀W₀ is off by a mean of 0.15 eV (1.3%) and at most 0.5 eV, which passes the limit of 3% that was set beforehand. Radicals' aren't checked.", "On 16 measured polarisabilities (of hydrides, halides, three metallocenes and OsO4), ωB97M-V is off by a mean of 0.31 Å³ (3.6%), which passes the limit of 6% that was set beforehand, as do its trends. It had no case like this one, so this counts as unchecked."], "vertical_ionisation_energy_eV": {"ωB97M-V": 9.92, "PBE0-D3(BJ)": 9.74, "r²SCAN-D4": 9.57, "B2GP-PLYP-D3(BJ)": 9.87, "CCSD(T)": 10.0}, "Hartree–Fock_orbitals_[binding_eV,kinetic_eV,electrons]": [[10.3, 33.8, 2, "moved to the ionisation energy"], [13.8, 65.0, 2], [14.9, 60.1, 4], [15.6, 61.0, 2], [16.8, 55.8, 2], [17.4, 50.0, 2], [19.7, 49.7, 2], [20.1, 47.6, 2], [23.0, 41.1, 2], [36.9, 73.2, 4], [38.6, 62.5, 2], [560.0, 794.4, 6]], "BEB_cross_section_Å²": {"10 eV": 0.00958, "12 eV": 0.276, "15 eV": 0.706, "20 eV": 2.02, "30 eV": 4.51, "50 eV": 6.91, "70 eV": 7.72, "100 eV": 7.87, "200 eV": 6.68, "500 eV": 4.13, "1000 eV": 2.56}, "its_peak": {"eV": 90, "Å²": 7.89}, "BEB_rate_coefficient_for_Maxwellian_electrons_m³_per_s": {"kT = 2 eV": {"value": 1.4e-16, "with_the_methods'_highest_and_lowest_ionisation_energies": [1.3e-16, 1.7e-16]}, "kT = 3 eV": {"value": 1.1e-15, "with_the_methods'_highest_and_lowest_ionisation_energies": [1.1e-15, 1.3e-15]}, "kT = 5 eV": {"value": 7.7e-15, "with_the_methods'_highest_and_lowest_ionisation_energies": [7.6e-15, 8.3e-15]}, "kT = 10 eV": {"value": 4.5e-14, "with_the_methods'_highest_and_lowest_ionisation_energies": [4.4e-14, 4.6e-14]}}, "on_G₀W₀'s_levels": {"G₀W₀_levels_[binding_eV,kinetic_eV,electrons,make-up]": [[10.0, 38.8, 2, "34% O 2p, 34% P 3p"], [12.2, 66.3, 2, "98% O 2p"], [13.3, 60.4, 4, "94% O 2p"], [14.1, 62.6, 2, "88% O 2p"], [15.1, 56.5, 2, "82% O 2p"], [15.7, 48.7, 2, "67% O 2p"], [18.3, 50.9, 2, "72% O 2p"], [18.8, 48.5, 2, "70% O 2p"], [21.2, 41.7, 2, "58% O 2p, 24% P 3s"], [31.8, 73.7, 4, "74% O 2s"], [33.3, 61.2, 2, "63% O 2s"], [523.4, 793.8, 6, "100% O 1s", "DFT's"]], "BEB_cross_section_Å²": {"10 eV": 0.00257, "12 eV": 0.243, "15 eV": 0.926, "20 eV": 2.62, "30 eV": 5.4, "50 eV": 8.04, "70 eV": 8.87, "100 eV": 8.96, "200 eV": 7.52, "500 eV": 4.62, "1000 eV": 2.85}, "its_peak": {"eV": 87, "Å²": 9.01}, "BEB_rate_coefficient_for_Maxwellian_electrons_m³_per_s": {"kT = 2 eV": 1.5e-16, "kT = 3 eV": 1.3e-15, "kT = 5 eV": 9.5e-15, "kT = 10 eV": 5.4e-14}, "agreement": "Its first level, at 9.98 eV, is 1% above ωB97M-V's vertical ionisation energy. Its peak is 14% above that on Hartree–Fock's levels, and its rate at kT = 3 eV is 21% above theirs."}, "in_ωB97M-V": {"dipole_moment_D": 1.79, "mean_polarisability_Å³": 5.99}, "atoms_in_ωB97X-D3(BJ)_Å": "P 0.000 0.000 0.000; O 0.121 -0.730 1.435; H 0.709 -0.261 2.042; O 1.566 0.100 -0.500; H 1.755 -0.570 -1.165; O -0.102 1.529 0.577; H -0.047 2.188 -0.122", "run_times": ["ωB97X-D3(BJ) relaxations of a neutral species, with its vibrations, and its single points in four functionals and with spin–orbit coupling, and its ions at that structure, its Hartree–Fock orbitals and its dipole in small fields, in PySCF (7 atoms): 147 s on 4 vCPUs (AMD EPYC).", "ωB97X-D3(BJ) single points of a neutral and its cation, with the neutral's Hartree–Fock orbitals and G0W0 levels, in PySCF (7 atoms): 29 s on 4 vCPUs (AMD EPYC)."]}